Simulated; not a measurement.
{"formula": "SbTeI", "space_group": "C2/m", "property": "relaxed structure and ground state", "method": {"name": "rev-vdW-DF2", "program": "VASP 6.6.1", "in_general": "The crystal is relaxed with density functional theory in VASP, a plane-wave PAW code, using rev-vdW-DF2, a nonlocal van der Waals functional, with spin. DFT starts from a learned potential's guess (PET-MAD or PET-OMat) where that lies near the starting structure, and from the starting structure too where the guess goes far. A few collinear magnetic orders are tried wherever a moment survives, and the relaxation keeps the starting symmetry unless such an order lowers it. All this is at 0 K, for perfectly ordered crystals, without zero-point energy, spin–orbit coupling or a Hubbard U. VASP gives the energies, forces and stresses, and our own optimiser moves the atoms and the cell, with the stress corrected for the finite cutoff.", "caveats": ["Spin–orbit coupling, which is left out, may narrow this gap. In our tests on 207 iodides, pooled over methods from PBE and r²SCAN to hybrids and G₀W₀, it took 0.2 eV off the gap in the median, and up to 0.5.", "It is sometimes given in P-1, a subgroup of this structure's C2/m."]}, "structure": {"cell": {"a": 13.794, "b": 4.253, "c": 9.267, "beta": 128.48}, "sites": [["Sb", "4i", 0.1336, 0, 0.2528], ["Te", "4i", 0.1733, 0, 0.596], ["I", "4i", 0.418, 0, 0.1346]], "relaxed_in": "rev-vdW-DF2", "starting_structure": "a measured one from the Crystallography Open Database", "before_relaxation": {"space_group": "C2/m", "cell": {"a": 13.676, "b": 4.228, "c": 9.194, "beta": 128.59}, "sites": [["Sb", "4i", 0.1342, 0, 0.2534], ["Te", "4i", 0.174, 0, 0.5944], ["I", "4i", 0.4184, 0, 0.1365]]}}, "values": {"volume_Å3_per_atom": 35.47, "density_g_per_cm3": 5.87, "formation_energy_eV_per_atom": -0.226, "band_gap_eV": 0.72, "least_direct_gap_eV": 1.01, "magnetic_order": "none"}, "measured": ["Measured at an unlisted temperature: a = 13.676 Å, b = 4.228 Å, c = 9.194 Å and β = 128.59° (Ibanez et al., Journal of Solid State Chemistry, 1983; COD 1008205). The relaxed volume is 2.4% larger. In the measured cell, the relaxed fractional coordinates put every atom within 0.03 Å of its measured place."], "notes_on_the_results": {"notes": ["Relaxed SbTeI: space group C2/m, 6 atoms in the primitive cell, 35.47 Å³ per atom, 5.87 g/cm³", "Neighbours: Sb has 3 Te (1 at 2.87 and 2 at 2.99 Å), 4 I (2 at 3.24 and 2 at 3.84 Å) and 1 Sb at 3.75 Å. Te has 3 Sb (1 at 2.87 and 2 at 2.99 Å). I has 4 Sb (2 at 3.24 and 2 at 3.84 Å, the nearest two 82° apart).", "The strongest bonds, judged by their lengths, form chains, and the shortest contact between those is Sb–Sb at 3.75 Å.", "Formation energy: −0.226 eV per atom, from rhombohedral Sb (space group R-3m), trigonal Te (space group P3_121) and solid I₂ (space group Cmce).", "Magnetism: no moments survive from a start with parallel spins.", "Band gap (rev-vdW-DF2): 0.72 eV, indirect, from a point near k = (0, 0.15, 0) to a point near k = (0.34, 0, 0.35). The least direct gap is 1.01 eV, at a point near k = (0.38, 0, 0.34). Spin–orbit coupling, which is left out, may narrow this gap. In our tests on 207 iodides, pooled over methods from PBE and r²SCAN to hybrids and G₀W₀, it took 0.2 eV off the gap in the median, and up to 0.5. Here k is in the reciprocal axes of the conventional cell."]}, "run_times": {"this_calculation": ["VASP, rev-vdW-DF2 single point (6 atoms, 24 k-points, spin-polarised, light settings): 29 s on 16 vCPUs (Intel Xeon).", "The learned potential PET-OMat, finite-difference Hessian to precondition DFT's relaxation, 2 runs (6 atoms): 8 to 10 s each on 4 vCPUs (AMD EPYC).", "VASP, rev-vdW-DF2 relaxation, 2 runs (6 atoms): 2.4 min (108 k-points, 3 steps) and 3.7 min (48 k-points, 7 steps) on 16 vCPUs (AMD EPYC).", "VASP, rev-vdW-DF2 single point with band energies (6 atoms, 108 k-points, bands at 216 k-points): 2.2 min on 16 vCPUs (AMD EPYC).", "Together these used 2.4 vCPU-hours."]}}